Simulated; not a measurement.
{"formula": "C13H8ClNO4", "space_group": "Cc", "property": "spin–orbit splittings at the band edges", "method": {"name": "r²SCAN with spin–orbit coupling", "program": "dft", "known_error": "In our tests on 11 semiconductors with no atom heavier than tellurium, r²SCAN's split-off energies were typically 5% under the measured ones (in Carrier and Wei, arXiv:cond-mat/0403409), while its gaps are usually too narrow, and its spin splittings have had only one test against measurement (Sakano et al., arXiv:1205.3005)."}, "notes": ["The bands, and so the gap, were made self-consistent with spin–orbit coupling, with no atom moved.", "The remaining notes are on the crystal's structure and ground state.", "In a crystal of molecules, the gap in r²SCAN+rVV10 was typically 35 to 45% narrower than by G₀W₀ in our tests."], "values": {"r²SCAN_gap_without_the_coupling_eV": 2.47, "r²SCAN_gap_with_the_coupling_eV": 2.47, "valence_top_at": "Γ", "conduction_bottom_at": "Γ", "valence_spin_splitting_meV": 0, "valence_spin_splitting_coefficient_α_eV_Å": "under 0.05", "conduction_spin_splitting_meV": 0, "conduction_spin_splitting_coefficient_α_eV_Å": "under 0.05"}, "structure": {"cell": {"a": 8.295, "b": 11.116, "c": 13.498, "beta": 109.01}, "sites": [["C", "4a", 0, 0.0562, 0], ["C", "4a", 0.0025, 0.1095, 0.8267], ["C", "4a", 0.1596, 0.1076, 0.0412], ["C", "4a", 0.1623, 0.1613, 0.8706], ["C", "4a", 0.1782, 0.2423, 0.5119], ["C", "4a", 0.222, 0.1822, 0.4347], ["C", "4a", 0.2431, 0.1621, 0.9784], ["C", "4a", 0.2843, 0.2457, 0.6151], ["C", "4a", 0.378, 0.1228, 0.4618], ["C", "4a", 0.4027, 0.2327, 0.0221], ["C", "4a", 0.4235, 0.4426, 0.3922], ["C", "4a", 0.4383, 0.184, 0.6416], ["C", "4a", 0.4855, 0.1228, 0.5653], ["H", "4a", 0.1061, 0.4246, 0.0866], ["H", "4a", 0.1355, 0.1805, 0.3549], ["H", "4a", 0.2243, 0.2027, 0.8201], ["H", "4a", 0.2463, 0.2961, 0.6726], ["H", "4a", 0.4134, 0.0758, 0.4016], ["H", "4a", 0.4416, 0.4877, 0.5509], ["H", "4a", 0.4421, 0.3903, 0.2425], ["H", "4a", 0.5219, 0.1834, 0.7222], ["O", "4a", 0.0229, 0.3052, 0.4817], ["O", "4a", 0.1576, 0.0687, 0.2085], ["O", "4a", 0.4, 0.1088, 0.1876], ["O", "4a", 0.4179, 0.3177, 0.0798], ["N", "4a", 0.245, 0.095, 0.1539], ["Cl", "4a", 0.2268, 0.489, 0.8384]], "relaxed_in": "r²SCAN+rVV10", "starting_structure": "a measured one from the Crystallography Open Database"}, "ground_state": {"method": "r²SCAN+rVV10", "program": "dft", "energy_above_hull_meV_per_atom": 400, "magnetic_order": "none"}, "notes_on_the_results": {"notes": ["Without the coupling, neither edge is a threefold level that lies clear of the other bands, so no split-off energy is given.", "Spins at the valence edge: the band's two branches lie within 1 meV of each other. Near Γ they have no splitting that is linear in k, or one with a coefficient under 0.05 eV Å.", "Spins at the conduction edge: the band's two branches lie within 1 meV of each other. Near Γ they have no splitting that is linear in k, or one with a coefficient under 0.05 eV Å.", "The remaining notes are on the crystal's structure and ground state.", "Its volume ends 7% smaller and its cell's b ends 6% shorter than in the measured structure from which it began. The calculation leaves out thermal and zero-point expansion."]}, "run_times": {"this_property": ["r²SCAN single point, 2 runs (54 atoms): 10 s (18 k-points) and 15 s (75 k-points) on 16 vCPUs (AMD EPYC).", "r²SCAN single point with band energies, 2 runs (54 atoms, 18 k-points): 6 s (bands at 5 k-points) and 20 s (bands at 55 k-points) on 16 vCPUs (AMD EPYC).", "r²SCAN+SOC single point with band energies (54 atoms, 18 k-points, with a search for the band edges over many further k-points): 1.9 min on 16 vCPUs (AMD EPYC).", "Together these used 44 vCPU-minutes."]}}